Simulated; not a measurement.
{"formula": "GdMoO4F", "space_group": "P2_1/c", "property": "effective masses", "method": {"name": "r²SCAN without spin–orbit coupling or phonons, as the bare bands' conductivity masses, averaged over each edge's carriers at 300 K", "program": "The DFT code and BoltzTraP2 26.3.1", "known_error": "We have no test on magnets or on bands as narrow as its electrons' and holes', whose masses depend strongly on the functional, and whose real carriers often hop as small polarons."}, "notes": ["A carrier's mass is the harmonic mean over directions.", "The distance to the next band is the least at one k-point, among the states within 0.1 eV of the edge.", "Spin–orbit coupling on its heavy atoms can change the masses markedly.", "The moments are held in their order, which a real crystal may have lost at 300 K. Another order, even of nearly the same energy, can halve or double a heavy mass.", "Coordinates of k are in the reciprocal axes of the conventional cell.", "The remaining notes are on the crystal's structure and ground state.", "In a wide-gap oxide of Ti, V, Nb, Ta, Mo or W, the gap in r²SCAN is typically 0 to 15% below the measured edge of absorption, by our tests.", "r²SCAN can choose the wrong magnetic order, or give one to a crystal that really has none."], "caution": "Some of these results are doubtful; see the notes after them.", "values": {"electron_mass_mₑ": 4.2, "electron_masses_by_direction_mₑ": {"at 7° from a": 2.8, "at 7° from the normal to the ab plane": 3.1, "along b": 34}, "electron_density_of_states_mass_mₑ": 6.6, "effective_density_of_conduction_states_at_300_K_per_cm3": 4.3e+20, "conduction_bottom_at": "zone-boundary point k = (0, 0.5, 0.5)", "distance_to_the_next_conduction_band_of_its_spin_eV": 0.0, "hole_mass_mₑ": 4.3, "hole_masses_by_direction_mₑ": {"at 21° from [101]": 2.7, "along b": 3.5, "at 5° from [10−1]": 29}, "hole_density_of_states_mass_mₑ": 5.2, "effective_density_of_valence_states_at_300_K_per_cm3": 3e+20, "valence_top_at": "zone-boundary point k = (0.5, 0, 0)", "distance_to_the_next_valence_band_of_its_spin_eV": 0.0}, "structure": {"cell": {"a": 5.257, "b": 12.41, "c": 6.74, "beta": 112.95}, "sites": [["Gd", "4e", 0.1385, 0.0527, 0.2993], ["Mo", "4e", 0.4223, 0.1428, 0.8701], ["O", "4e", 0.1953, 0.0661, 0.9606], ["O", "4e", 0.2665, 0.6535, 0.4106], ["O", "4e", 0.308, 0.2257, 0.2927], ["O", "4e", 0.4939, 0.0695, 0.6658], ["F", "4e", 0.0459, 0.5991, 0.9616]], "relaxed_in": "r²SCAN", "starting_structure": "a calculated one from the Materials Project"}, "ground_state": {"method": "r²SCAN", "program": "dft", "energy_above_hull_meV_per_atom": 0, "magnetic_order": "antiferromagnetic", "kind_of_order_is_decided_in_this_method": false}, "notes_on_the_results": {"notes": ["Two bands of one spin meet at the conduction bottom.", "The conduction bottom may be gadolinium's empty 4f level, as it chiefly was in 13 of the 29 crystals with Gd and a gap over 4 eV whose edges we analysed. The electrons' masses then depend strongly on where that level falls, and in one repeat a second code's was nearly three times as heavy.", "The remaining notes are on the crystal's structure and ground state.", "The magnetic order is undecided, since the lowest states are too close to rank with confidence."]}, "run_times": {"this_property": ["r²SCAN single point with band energies, 9 runs (28 atoms, 96 k-points, spin-polarised): from 54 s (bands at 5 k-points) to 3.6 min (bands at 160 k-points) on 16 vCPUs (AMD EPYC), summing to 23 min.", "BoltzTraP2, band interpolation and Boltzmann transport (28 atoms, 34 bands, 423 irreducible k-points): 40 s on 4 vCPUs (AMD EPYC).", "Together these used 6.1 vCPU-hours."]}}